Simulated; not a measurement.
{"material": "amorphous Al₀.₇Y₀.₃O₁.₅ on monolayer WSe₂", "family": "amorphous insulators on monolayer channels", "design": {"channel": "WSe2", "host": "Al", "guest": "Y", "share": 0.3, "nitrogen": 0}, "what": "one cell of amorphous Al₀.₇Y₀.₃O₁.₅", "formula": "Al32Y14O69", "method": "Quenched from the melt with the learned potential PET-MAD, which also gave the vibrations, and relaxed with its cell in r²SCAN (our DFT code). The gap with vibrations is from one snapshot, so its difference from the gap at rest is noisy. A gap is at Γ. It passes over one filled level for every 20 anions, and up to as many empty ones that are spread over fewer than ten atoms. Our DFT code is version 0.2.0, and VASP is version 6.6.1, in our patched build r10. PET-MAD gives forces in two ways, as the gradient of its energy and by a quicker direct prediction, which needn't agree with it. This cell was quenched with the gradient, and the glasses in the method's own check against measurements with the direct forces. The optical permittivity is from r²SCAN in VASP.", "check_against_measurements": {"summary": "This method failed its check, against 20 barriers for holes by photoemission on MoS₂ and WS₂ of one or more layers. A change of insulator was 1.31 eV off (root mean square), where 0.5 was allowed and predicting no change gives 1.28. The values were 1.0 eV off, and the worst, one each of TiO₂ and ZnO, 2.5 eV. Three changes of channel on silica were 0.95 eV off, against 0.57. Six conduction edges by internal photoemission were from 0.4 eV too low to 1.4 eV too high. These figures are from before hydrogen was tethered to the anions in the melt. The channel's gap, which the barrier for electrons subtracts, is unchecked, as are the density, the permittivity and the bonds.", "properties": {}}, "caveats": ["By our own rule, a cell is partly crystallised if its cations' strongest Bragg peak is over half a perfect crystal's. Glassy ones have 0.15 to 0.4 of it, and some lie between.", "The hybrid's gaps of these glasses can miss those of real films by about 2 eV either way. Silica's is 9.9 eV against a measured 8.9 (Afanas'ev and Stesmans, 2000)."], "quench_ps": 14.1, "partly_crystallised": false, "density_g_cm3": 3.671, "optical_permittivity_zz": 3.032, "gap_ev": {"r2scan": 4.265, "hse06": 5.305, "dielectric_dependent_pbe0": 6.807, "dielectric_dependent_pbe0_with_vibrations": 6.534}, "cations": {"Al": {"anions_around": 4.281, "median_bond_angstrom": 1.782}, "Y": {"anions_around": 6.571, "median_bond_angstrom": 2.317}}, "largest_force_left_ev_angstrom": 0.053, "structure_from_learned_potential": {"lattice_angstrom": [[11.304, 0.0, 0.0], [0.0, 11.304, 0.0], [0.0, 0.0, 11.304]], "sites_fractional": [["O", 0.2824, 0.804, 0.3876], ["O", 0.8385, 0.0613, 0.7312], ["O", 0.184, 0.568, 0.7509], ["O", 0.5451, 0.1568, 0.5344], ["Al", 0.1652, 0.9021, 0.3555], ["Al", 0.4897, 0.0388, 0.6467], ["Al", 0.4992, 0.2731, 0.0236], ["Al", 0.4495, 0.2821, 0.5918], ["O", 0.1907, 0.3363, 0.0458], ["Y", 0.6749, 0.4161, 0.5017], ["O", 0.5848, 0.4069, 0.0705], ["Al", 0.0922, 0.3073, 0.9333], ["Y", 0.4587, 0.8932, 0.3401], ["O", 0.8721, 0.6856, 0.288], ["Al", 0.6098, 0.3825, 0.8101], ["Y", 0.6549, 0.6365, 0.2733], ["Al", 0.9368, 0.361, 0.5419], ["O", 0.5722, 0.5633, 0.452], ["O", 0.7733, 0.8579, 0.9029], ["Al", 0.2757, 0.8002, 0.1144], ["O", 0.4131, 0.9459, 0.7626], ["Al", 0.1177, 0.1705, 0.4039], ["O", 0.6322, 0.8058, 0.356], ["Al", 0.6386, 0.0463, 0.054], ["O", 0.275, 0.4723, 0.3299], ["O", 0.7859, 0.5217, 0.1429], ["Al", 0.9729, 0.702, 0.4018], ["Y", 0.5312, 0.7866, 0.705], ["O", 0.8201, 0.2739, 0.1091], ["O", 0.9496, 0.6222, 0.75], ["O", 0.3819, 0.1519, 0.9467], ["O", 0.4767, 0.3276, 0.8755], ["O", 0.3903, 0.1629, 0.6896], ["Al", 0.0445, 0.4991, 0.7607], ["O", 0.4186, 0.6228, 0.7485], ["O", 0.717, 0.104, 0.3404], ["O", 0.0464, 0.5332, 0.1828], ["O", 0.4389, 0.3486, 0.4348], ["O", 0.0092, 0.2954, 0.4198], ["Al", 0.0365, 0.005, 0.1686], ["Al", 0.2848, 0.3275, 0.3775], ["Al", 0.3179, 0.5338, 0.675], ["O", 0.1568, 0.9, 0.2006], ["Y", 0.7322, 0.661, 0.9236], ["O", 0.3832, 0.5401, 0.0037], ["O", 0.335, 0.5808, 0.5223], ["O", 0.2347, 0.6589, 0.1753], ["O", 0.0079, 0.0968, 0.2906], ["Al", 0.449, 0.4668, 0.127], ["O", 0.734, 0.3151, 0.8624], ["Al", 0.3974, 0.9943, 0.9105], ["Al", 0.5526, 0.8264, 0.0615], ["Y", 0.182, 0.5427, 0.019], ["O", 0.4152, 0.068, 0.2717], ["O", 0.0267, 0.8494, 0.4045], ["O", 0.2236, 0.2668, 0.5039], ["O", 0.5405, 0.9644, 0.9661], ["O", 0.7502, 0.0861, 0.9521], ["Al", 0.9472, 0.8808, 0.5412], ["Al", 0.7373, 0.9904, 0.8245], ["O", 0.8461, 0.4959, 0.559], ["Y", 0.0178, 0.0694, 0.7912], ["O", 0.7085, 0.6924, 0.706], ["Al", 0.7178, 0.3858, 0.1461], ["O", 0.6428, 0.9358, 0.158], ["O", 0.5732, 0.362, 0.657], ["O", 0.0111, 0.898, 0.9139], ["O", 0.2112, 0.2276, 0.2888], ["Y", 0.7383, 0.0977, 0.5669], ["O", 0.1922, 0.7637, 0.9719], ["O", 0.478, 0.5471, 0.2523], ["O", 0.428, 0.8065, 0.1579], ["Al", 0.8362, 0.6349, 0.6414], ["Al", 0.1729, 0.2786, 0.652], ["O", 0.031, 0.9054, 0.6635], ["O", 0.4043, 0.3145, 0.1479], ["Al", 0.351, 0.2494, 0.8205], ["O", 0.1105, 0.6286, 0.414], ["O", 0.9673, 0.22, 0.9101], ["O", 0.8315, 0.959, 0.4857], ["O", 0.3053, 0.9463, 0.0283], ["Al", 0.2371, 0.6994, 0.4927], ["Al", 0.9121, 0.6069, 0.1549], ["Y", 0.2757, 0.1565, 0.1262], ["Al", 0.429, 0.5176, 0.4006], ["Al", 0.1605, 0.9336, 0.9645], ["Al", 0.4742, 0.6012, 0.8921], ["O", 0.1079, 0.1366, 0.6386], ["O", 0.5325, 0.7459, 0.9083], ["O", 0.6517, 0.7093, 0.0953], ["Y", 0.5454, 0.1956, 0.3062], ["Al", 0.8196, 0.2306, 0.9553], ["O", 0.6076, 0.5267, 0.863], ["O", 0.6283, 0.9857, 0.7073], ["Al", 0.8952, 0.8517, 0.0033], ["O", 0.9038, 0.9306, 0.1378], ["O", 0.1098, 0.0665, 0.0467], ["O", 0.1966, 0.9741, 0.8187], ["O", 0.6941, 0.3574, 0.3034], ["O", 0.045, 0.3826, 0.6542], ["Al", 0.1653, 0.5687, 0.2778], ["Y", 0.2403, 0.9761, 0.6269], ["O", 0.1834, 0.0286, 0.4398], ["O", 0.193, 0.2639, 0.8149], ["O", 0.9005, 0.7284, 0.5363], ["Y", 0.1056, 0.7633, 0.7799], ["O", 0.2195, 0.777, 0.6228], ["O", 0.5872, 0.1781, 0.1073], ["Y", 0.8607, 0.2284, 0.3048], ["Y", 0.7765, 0.9172, 0.2981], ["O", 0.4457, 0.9274, 0.5447], ["O", 0.908, 0.698, 0.0285], ["O", 0.0419, 0.454, 0.9065], ["O", 0.3301, 0.3749, 0.6745], ["O", 0.8116, 0.269, 0.5214]]}, "structure_after_r2scan": {"lattice_angstrom": [[11.502, 0.204, 0.008], [0.204, 11.337, -0.13], [0.008, -0.13, 11.147]], "sites_fractional": [["O", 0.2823, 0.8059, 0.3868], ["O", 0.8355, 0.0617, 0.7327], ["O", 0.1816, 0.5654, 0.7457], ["O", 0.5449, 0.1505, 0.5308], ["Al", 0.164, 0.9044, 0.3555], ["Al", 0.4899, 0.0396, 0.6462], ["Al", 0.505, 0.2731, 0.0279], ["Al", 0.4581, 0.2831, 0.5964], ["O", 0.1834, 0.3366, 0.047], ["Y", 0.6762, 0.4213, 0.5031], ["O", 0.5871, 0.4076, 0.0763], ["Al", 0.0888, 0.3134, 0.9302], ["Y", 0.4542, 0.8964, 0.3418], ["O", 0.8742, 0.7021, 0.2842], ["Al", 0.6141, 0.3788, 0.8124], ["Y", 0.6424, 0.638, 0.2709], ["Al", 0.9315, 0.3612, 0.5398], ["O", 0.5645, 0.5627, 0.4544], ["O", 0.7763, 0.8589, 0.9005], ["Al", 0.2822, 0.7945, 0.1149], ["O", 0.4121, 0.9514, 0.7631], ["Al", 0.118, 0.1717, 0.3969], ["O", 0.6273, 0.8081, 0.3568], ["Al", 0.6427, 0.0438, 0.0551], ["O", 0.2742, 0.4693, 0.3318], ["O", 0.7884, 0.5168, 0.1718], ["Al", 0.9781, 0.7085, 0.3957], ["Y", 0.5266, 0.7871, 0.6982], ["O", 0.8184, 0.272, 0.1129], ["O", 0.9471, 0.6248, 0.7459], ["O", 0.3741, 0.1544, 0.9414], ["O", 0.4897, 0.3157, 0.8769], ["O", 0.3929, 0.1659, 0.6861], ["Al", 0.0432, 0.5024, 0.7582], ["O", 0.4141, 0.6327, 0.7477], ["O", 0.718, 0.0997, 0.3389], ["O", 0.0489, 0.5451, 0.1793], ["O", 0.4343, 0.347, 0.4408], ["O", 0.0065, 0.2919, 0.4188], ["Al", 0.0376, 0.0016, 0.1634], ["Al", 0.2816, 0.3294, 0.3911], ["Al", 0.3209, 0.5359, 0.6769], ["O", 0.1583, 0.8954, 0.1975], ["Y", 0.7308, 0.6637, 0.9092], ["O", 0.3853, 0.5415, 0.9961], ["O", 0.3335, 0.5815, 0.5227], ["O", 0.2434, 0.6533, 0.1753], ["O", 0.0156, 0.0984, 0.2864], ["Al", 0.4477, 0.4705, 0.1234], ["O", 0.7414, 0.319, 0.8647], ["Al", 0.4008, 0.998, 0.9144], ["Al", 0.5554, 0.8258, 0.0586], ["Y", 0.1837, 0.5499, 0.0134], ["O", 0.4208, 0.0686, 0.2726], ["O", 0.0297, 0.8543, 0.4073], ["O", 0.2157, 0.2726, 0.5158], ["O", 0.5419, 0.9672, 0.9679], ["O", 0.751, 0.0877, 0.9533], ["Al", 0.9429, 0.8821, 0.5424], ["Al", 0.737, 0.9902, 0.8228], ["O", 0.8452, 0.4986, 0.5515], ["Y", 0.011, 0.0565, 0.8004], ["O", 0.7079, 0.6928, 0.699], ["Al", 0.7169, 0.3854, 0.1558], ["O", 0.6518, 0.9272, 0.1508], ["O", 0.5887, 0.3491, 0.6562], ["O", 0.0138, 0.8872, 0.9231], ["O", 0.2177, 0.2304, 0.2945], ["Y", 0.7357, 0.1029, 0.5698], ["O", 0.1976, 0.7564, 0.973], ["O", 0.4717, 0.5491, 0.2535], ["O", 0.4324, 0.8036, 0.1569], ["Al", 0.8384, 0.6389, 0.634], ["Al", 0.1518, 0.2682, 0.6569], ["O", 0.0177, 0.899, 0.6703], ["O", 0.4013, 0.322, 0.1392], ["Al", 0.3555, 0.2601, 0.8154], ["O", 0.1145, 0.6341, 0.4115], ["O", 0.9695, 0.2232, 0.9107], ["O", 0.8285, 0.9605, 0.4861], ["O", 0.3088, 0.9399, 0.0237], ["Al", 0.238, 0.7018, 0.4899], ["Al", 0.9072, 0.6068, 0.1571], ["Y", 0.2687, 0.1715, 0.1182], ["Al", 0.4258, 0.5146, 0.4013], ["Al", 0.1652, 0.9249, 0.9659], ["Al", 0.4753, 0.6064, 0.8889], ["O", 0.103, 0.1268, 0.6517], ["O", 0.5337, 0.7498, 0.9033], ["O", 0.6487, 0.7, 0.0882], ["Y", 0.5466, 0.1919, 0.3123], ["Al", 0.8221, 0.23, 0.9569], ["O", 0.6056, 0.5267, 0.8571], ["O", 0.6271, 0.9888, 0.7082], ["Al", 0.8943, 0.8453, 0.005], ["O", 0.906, 0.9303, 0.1397], ["O", 0.1105, 0.0621, 0.0422], ["O", 0.1882, 0.956, 0.8149], ["O", 0.6879, 0.35, 0.3098], ["O", 0.0329, 0.379, 0.6579], ["Al", 0.1687, 0.568, 0.2748], ["Y", 0.2444, 0.9755, 0.6303], ["O", 0.1853, 0.0321, 0.4399], ["O", 0.1975, 0.2797, 0.8108], ["O", 0.9017, 0.7303, 0.5305], ["Y", 0.1056, 0.7636, 0.7761], ["O", 0.2188, 0.7816, 0.6209], ["O", 0.5873, 0.1753, 0.1118], ["Y", 0.857, 0.2201, 0.3077], ["Y", 0.7751, 0.9079, 0.2987], ["O", 0.4457, 0.9238, 0.5467], ["O", 0.8961, 0.6909, 0.0262], ["O", 0.042, 0.4612, 0.9061], ["O", 0.3584, 0.384, 0.6876], ["O", 0.8118, 0.2691, 0.5194]]}, "run_times": ["r²SCAN and HSE06 on the channel in our DFT code, 2 runs (3 to 12 atoms): 24 to 45 s each on 16 vCPUs (AMD EPYC, Intel Xeon).", "melt and quench of the film with PET-MAD, 16 runs (147 atoms): 1,697 to 2,931 s each on 4 vCPUs (AMD EPYC).", "relaxation of the sheet on the film with PET-MAD and D3, 16 runs (183 atoms): 533 to 839 s each on 4 vCPUs (AMD EPYC).", "r²SCAN+rVV10 relaxation of the stack in our DFT code, 16 runs (183 atoms): 62 to 148 s each on 16 vCPUs (AMD EPYC, Intel Xeon).", "melt, quench and vibrations of the glass with PET-MAD, on its energy's gradient, 6 runs (115 atoms): 2,266 to 3,329 s each on 4 vCPUs (AMD EPYC, Intel Xeon).", "r²SCAN relaxation of the glass in our DFT code, 6 runs (115 atoms): 130 to 375 s each on 16 vCPUs (Intel Xeon).", "levels of the glass in our DFT code, once with HSE06 and twice with dielectric-dependent PBE0, 6 runs (115 atoms): 246 to 623 s each on 16 vCPUs (Intel Xeon)."]}